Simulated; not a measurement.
{"material": "amorphous Ge₄₄Sb₁₄Se₂₉Te₁₃", "family": "infrared chalcogenide glasses", "design": {"base": "Ge", "second": "Te", "second_percent": 13, "third": "Se", "third_percent": 29, "fourth": "Sb", "fourth_percent": 14}, "nominal_atomic_percent": {"Ge": 44.0, "Sb": 14.0, "Se": 29.0, "Te": 13.0}, "method": "One cell of this glass, which learned potentials quenched from the melt and DFT then relaxed. One cell's values scatter about the glass's. The melts were cooled under a load, which was chosen to bring six trial glasses near their measured densities. So fast a quench leaves more disorder than a real glass has, and the composition may really crystallise or unmix. VASP then calculated the cells in r²SCAN+rVV10 at one k-point, without spin. A cell counts as relaxed if no force is over 0.15 eV/Å. A learned potential proposes how the ions follow a strain or a field, and directions in which it slides are pinned. That can leave one cell's modulus a fifth too high. The moduli are Voigt's averages, an upper bound. Neighbours are counted within 0.4 Å of the sum of their covalent radii but not across four-membered rings, and their means are over the atoms. The mean bond length averages each kind of bond's median. The formation energy is from the elements' crystals and molecules, whose runs had their own cutoff and k-meshes, with no correction. The electrons' responses are plain r²SCAN's. The spectrum is of independent electrons on a finer mesh, with the empty bands raised by HSE06's shift. Tauc's line is fitted where α is 100,000 to 400,000 per cm. The index is at 1550 nm, from that spectrum alone. The index leaves out the defects' absorption, below the Tauc gap or under 0.25 eV in r²SCAN. A nearly gapless cell's index can be a fifth from the others'.", "check_against_measurements": {"summary": "Against measurements on chalcogenide films and glasses, this method's mean error, and its root-mean-square error in a change, were: density 3% low and 4% (32 cases, and 1 with no value); Young's modulus 14% low and 20% (32 cases); index 7% high and 11% (18 cases); dielectric constant κ 4% high and 24% (8 cases, and 2 with no value); Tauc gap 22% low and 29% (27 cases). Over amorphous materials of all sorts, they were 1% high and 2% for 50 bond lengths, and 1% high and 13% for 53 coordination numbers. Between like materials the Tauc gap did no better than predicting no change. There were too few cases to judge dielectric constant κ. No formation energy or thermal conductivity was compared.", "properties": {"density": {"bar": "met", "least_change_taken_as_resolved": "10%"}, "Young's modulus": {"bar": "missed, with an error in a change of 20%, against a bar of 13% and 44% for predicting no change", "least_change_taken_as_resolved": "22%"}, "refractive index": {"bar": "missed, with an error in a change of 11%, against a bar of 3.5% and 22% for predicting no change", "least_change_taken_as_resolved": "13%"}, "mean bond length": {"bar": "missed, with an error in a change of 2.7% among films, against a bar of 2% and 22% for predicting no change", "least_change_taken_as_resolved": "4%"}, "mean coordination number": {"bar": "missed, with an error in a change of 13% (15% among films), against a bar of 10% and 69% for predicting no change", "least_change_taken_as_resolved": "17%"}}, "failed": {"Tauc gap, between like materials": "an error in a change of 29%, against a bar of 9% and 24% for predicting no change"}}, "atoms_in_the_cell": {"Ge": 44, "Sb": 14, "Se": 29, "Te": 13}, "density_g_per_cm3": 5.317, "youngs_modulus_gpa": 33.308, "mean_coordination": 3.06, "mean_bond_length_angstrom": 2.588, "formation_energy_ev_per_atom": -0.034, "refractive_index": 4.17, "tauc_gap_ev": 0.618, "bulk_modulus_gpa": 26.65, "shear_modulus_gpa": 12.893, "hse06_gap_between_levels_at_gamma_ev": 0.526, "failures": ["It gave no response to a field. Its gap in r²SCAN is under 0.25 eV, which is too narrow for a finite field."], "structure_from_the_learned_potential": {"cubic_cell_side_angstrom": 14.012, "positions_angstrom": {"Ge": [[13.796, 8.081, 0.142], [6.198, 13.437, 2.784], [1.77, 11.358, 13.867], [12.005, 2.732, 10.588], [8.507, 10.207, 1.864], [4.129, 1.25, 12.534], [8.691, 4.039, 1.277], [6.705, 12.52, 11.381], [2.09, 9.963, 6.016], [4.984, 12.124, 9.618], [3.591, 13.218, 13.902], [9.703, 7.805, 5.488], [5.12, 7.816, 10.057], [10.558, 8.114, 12.714], [3.039, 13.493, 9.015], [11.639, 2.308, 0.068], [13.926, 2.427, 7.862], [0.356, 2.223, 5.458], [10.103, 5.477, 4.641], [4.56, 8.305, 12.49], [13.114, 6.286, 10.94], [7.068, 8.991, 12.373], [13.435, 3.853, 1.008], [13.603, 5.213, 3.158], [1.787, 2.931, 9.466], [3.791, 1.571, 10.048], [3.502, 3.442, 13.397], [5.769, 1.979, 8.565], [11.964, 13.669, 4.175], [4.631, 7.338, 1.33], [1.498, 8.655, 9.647], [1.754, 8.13, 3.018], [8.891, 11.609, 4.754], [2.208, 5.37, 9.421], [6.567, 1.631, 13.034], [3.45, 13.78, 6.546], [7.398, 13.922, 0.682], [13.067, 0.12, 8.451], [1.163, 4.233, 13.214], [8.494, 11.023, 12.09], [0.335, 2.701, 11.441], [12.817, 10.851, 12.112], [1.899, 12.249, 3.469], [4.258, 1.63, 4.951]], "Sb": [[5.347, 4.685, 0.9], [1.929, 3.93, 3.954], [2.789, 7.343, 5.411], [8.286, 3.768, 5.677], [12.325, 13.728, 13.378], [0.731, 12.613, 9.964], [7.222, 4.263, 12.833], [9.886, 2.032, 7.386], [11.809, 4.052, 8.29], [12.432, 12.26, 6.496], [9.465, 12.222, 0.279], [6.522, 10.869, 3.642], [8.048, 3.27, 9.298], [8.804, 9.41, 8.328]], "Se": [[12.2, 6.304, 13.437], [4.311, 6.152, 8.512], [1.048, 13.897, 5.579], [13.375, 7.648, 2.666], [3.803, 11.618, 5.427], [0.876, 10.48, 8.052], [4.736, 3.185, 6.763], [7.556, 8.547, 6.171], [10.483, 3.398, 12.279], [6.806, 3.695, 2.775], [0.356, 10.432, 4.448], [11.778, 9.76, 0.13], [12.167, 2.024, 4.464], [5.824, 12.155, 13.675], [2.36, 6.398, 1.413], [7.837, 5.322, 7.713], [3.975, 0.099, 2.138], [4.641, 4.548, 11.581], [9.857, 1.933, 1.607], [12.403, 5.308, 5.273], [10.989, 8.268, 7.439], [11.386, 0.439, 10.204], [10.189, 5.722, 2.306], [13.162, 8.781, 10.574], [1.551, 6.243, 11.714], [9.633, 13.534, 3.562], [0.694, 0.439, 12.292], [6.567, 0.808, 4.661], [7.799, 0.627, 11.228]], "Te": [[13.231, 12.729, 1.999], [3.103, 10.43, 11.722], [7.743, 7.245, 10.465], [3.179, 10.119, 1.824], [6.322, 13.509, 7.769], [1.264, 2.149, 1.875], [5.183, 9.855, 8.339], [5.202, 7.226, 4.018], [9.612, 12.155, 7.184], [0.444, 6.58, 7.972], [10.481, 9.716, 3.674], [10.534, 11.024, 10.53], [8.256, 7.928, 0.484]]}}, "structure_relaxed_by_dft": {"cubic_cell_side_angstrom": 14.034, "positions_angstrom": {"Ge": [[13.928, 8.05, 0.273], [6.331, 13.589, 2.706], [1.836, 11.458, 13.954], [11.999, 2.685, 10.658], [8.522, 10.254, 1.87], [4.214, 1.194, 12.549], [8.588, 4.168, 1.263], [6.672, 12.483, 11.446], [2.045, 9.917, 6.009], [4.934, 12.051, 9.69], [3.701, 13.21, 13.923], [9.677, 7.792, 5.452], [5.128, 7.838, 10.046], [10.592, 8.043, 12.756], [3.006, 13.459, 9.104], [11.558, 2.193, 0.113], [13.922, 2.566, 7.9], [0.324, 2.277, 5.478], [10.205, 5.482, 4.641], [4.457, 8.243, 12.477], [13.273, 6.199, 10.962], [7.014, 8.98, 12.472], [13.344, 3.83, 1.097], [13.592, 5.201, 3.273], [1.77, 2.953, 9.517], [3.766, 1.554, 10.087], [3.503, 3.321, 13.521], [5.7, 2.006, 8.559], [11.999, 13.824, 4.089], [4.48, 7.514, 1.213], [1.565, 8.636, 9.544], [1.632, 8.3, 3.082], [8.951, 11.648, 4.793], [2.289, 5.361, 9.458], [6.656, 1.6, 12.977], [3.71, 13.698, 6.706], [7.777, 0.262, 0.771], [13.116, 0.244, 8.435], [1.202, 4.256, 13.365], [8.493, 11.006, 12.1], [0.322, 2.718, 11.526], [12.859, 10.707, 12.104], [2.02, 12.29, 3.5], [4.101, 1.549, 4.993]], "Sb": [[5.279, 4.819, 0.837], [1.941, 3.875, 3.913], [2.833, 7.3, 5.379], [8.402, 3.75, 5.64], [12.26, 13.648, 13.32], [0.634, 12.659, 9.975], [7.082, 4.297, 12.716], [9.933, 2.039, 7.414], [11.738, 4.106, 8.406], [12.732, 12.513, 6.377], [9.496, 12.245, 0.247], [6.557, 10.988, 3.602], [8.009, 3.261, 9.29], [8.765, 9.427, 8.293]], "Se": [[12.375, 6.268, 13.403], [4.471, 6.014, 8.626], [1.002, 13.976, 5.592], [13.278, 7.559, 2.694], [3.779, 11.582, 5.424], [0.813, 10.486, 8.008], [4.58, 3.165, 6.772], [7.52, 8.506, 6.13], [10.389, 3.246, 12.326], [6.738, 4.039, 2.828], [0.375, 10.517, 4.374], [11.786, 9.707, 0.123], [12.15, 2.158, 4.437], [5.869, 12.119, 13.724], [2.242, 6.46, 1.435], [7.798, 5.285, 7.641], [4.103, 0.211, 2.065], [4.592, 4.495, 11.66], [9.651, 1.901, 1.65], [12.484, 5.429, 5.43], [10.943, 8.201, 7.426], [11.407, 0.387, 10.188], [10.37, 5.547, 2.289], [13.22, 8.675, 10.462], [1.676, 6.219, 11.739], [9.654, 13.611, 3.649], [0.668, 0.4, 12.225], [6.465, 0.936, 4.654], [7.832, 0.542, 11.142]], "Te": [[13.237, 12.792, 1.914], [3.046, 10.394, 11.767], [7.732, 7.279, 10.525], [3.33, 10.272, 1.818], [6.271, 13.528, 7.771], [1.149, 2.051, 1.892], [5.165, 9.847, 8.282], [5.179, 7.476, 3.892], [9.733, 12.07, 7.206], [0.528, 6.508, 7.94], [10.498, 9.749, 3.658], [10.552, 10.825, 10.56], [8.253, 7.937, 0.584]]}}, "run_times": ["melt and quench on a learned NEP in LAMMPS, and an anneal on PET-MAD-S 1.6, 6 runs (100 atoms): 723 to 1,198 s each on 4 vCPUs (AMD EPYC, Intel Xeon).", "r²SCAN+rVV10 relaxation in VASP, 6 runs (100 atoms): 530 to 1,289 s each on 16 vCPUs (AMD EPYC, Intel Xeon).", "r²SCAN response to a field in VASP, 2 runs (100 atoms): 2,922 to 3,278 s each on 16 vCPUs (AMD EPYC).", "r²SCAN+rVV10 force constants in VASP, 2 runs (100 atoms): 556 to 699 s each on 16 vCPUs (AMD EPYC).", "r²SCAN+rVV10 elastic constants in VASP, 6 runs (100 atoms): 880 to 2,252 s each on 16 vCPUs (AMD EPYC).", "HSE06 levels in VASP, 4 runs (100 atoms): 155 to 243 s each on 16 vCPUs (AMD EPYC).", "r²SCAN optical spectrum in VASP, 4 runs (100 atoms): 369 to 592 s each on 16 vCPUs (AMD EPYC, Intel Xeon).", "r²SCAN response to a field in VASP, with no result, 2 runs: 173 to 3,306 s each on 16 vCPUs (AMD EPYC, Intel Xeon)."]}